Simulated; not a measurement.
{"formula": "PbLa2Br2", "space_group": "P-3m1", "property": "refractive index and optical absorption", "method": {"name": "r²SCAN+rVV10 by independent particles, moved to HSE06's gap, without excitons, local fields, phonons or spin–orbit coupling", "program": "dft", "known_error": "In our tests on 54 crystals with direct gaps over 1.2 eV, it missed the refractive index measured below the gap by 3% on average, while Abbe numbers were about a quarter too high, and absorption near the edge was often only half the measured."}, "notes": ["The onsets share the error of HSE06's gap. In our tests on ten halides of Tl or Pb, HSE06 without spin–orbit coupling missed the measured gap by 0.3 eV on average, either way.", "In our tests on five halides of Tl or Pb, HSE06's gap with the coupling was 0.4 to 1.0 eV narrower than the measured one.", "The remaining notes are on the crystal's structure and ground state.", "The ground state's two gaps alone don't show whether spin–orbit coupling has inverted the bands.", "Without spin–orbit coupling, the gap in r²SCAN+rVV10 of a compound of Pb, Bi or Po can be far wider than the real one, as it is in PbTe and Bi₂Te₃.", "With spin–orbit coupling a gap in r²SCAN+rVV10 is usually too narrow, unless the bands are inverted, so it needn't be nearer the real one than the gap without."], "caution": "Some of these results are doubtful; see the notes after them.", "values": {"refractive_index_at_long_wavelengths": 3.44, "electronic_permittivity": 11.9, "refractive_index_at_589_nm": 2.79, "refractive_index_at_589_nm_by_polarisation": {"across c": 2.2, "along c": 3.72}, "birefringence_at_long_wavelengths": 0.681, "birefringence_at_589_nm": 1.515, "abbe_number": null, "onset_of_direct_absorption_at_1_per_μm_eV": 0.82, "onset_above_band_gap_eV": 0.34, "onset_of_direct_absorption_at_10_per_μm_eV": 0.99, "direct_absorption_at_589_nm_per_μm": 24, "efficiency_of_an_ideal_solar_cell_0.5_μm_thick_by_direct_absorption_percent": 10.8}, "structure": {"cell": {"a": 4.614, "c": 9.538}, "sites": [["Pb", "1a", 0, 0, 0], ["La", "2d", "1/3", "2/3", 0.1918], ["Br", "2d", "1/3", "2/3", 0.64]], "relaxed_in": "r²SCAN+rVV10", "starting_structure": "a calculated one from the Open Quantum Materials Database"}, "ground_state": {"method": "r²SCAN+rVV10", "program": "dft", "energy_above_hull_meV_per_atom": 11, "magnetic_order": "none"}, "notes_on_the_results": {"notes": ["Every transition is moved up by 0.16 eV, which makes the least direct gap 0.82 eV, as in HSE06. The band gap in HSE06 is 0.48 eV, and without phonons nothing is absorbed between the two.", "The transition across r²SCAN+rVV10's least direct gap, at M, is allowed: its Kane energy 2|p|²/m is 1.11 eV, as a mean over polarisations (1.7 across c and 0.00 along c).", "Some polarisation reaches 1 per μm at 0.82 eV, and at 1.26 eV all of them do, a spread of 0.44 eV. By axis, it is first reached at 0.82 eV across c and 1.26 eV along c.", "Up to 8 eV, the mean ε₂, smoothed by 0.1 eV, has peaks of 11 at 1.2 eV, 7.1 at 2.6 eV, 9.9 at 4.4 eV and 7.8 at 5.9 eV.", "Light of 589 nm lies above the direct gap, so the index there is the real part of a complex one, which we haven't tested and which can change fast with the wavelength. The mean index rises by 0.1499 from 656 to 486 nm, for an Abbe number of 12.0, which doesn't count, since the crystal absorbs at or near those wavelengths.", "Sunlight (AM1.5G) offers 66.8 mA/cm² above the band gap of 0.48 eV, of which a film 500 nm thick on a mirror, with no reflection at its front, absorbs 53.0 by direct transitions. With only the radiative loss of a perfect absorber with that gap, a film's efficiency would be 10.8%.", "Local fields would lower the index and the absorption most for light polarised perpendicular to its layers. In our tests on four layered semiconductors, that index less the one within the layers was 0.2 to 0.6 too high, so a large birefringence may be half the real one, and a small one many times too small or of the wrong sign. If p, d or f levels of Pb form a band edge, spin–orbit coupling mixes them, which can shrink the spread between polarisations. r²SCAN+rVV10 misplaces the f levels of La, so the transitions from or to them are unreliable.", "Spin–orbit coupling, which is left out, narrows the least direct gap by 0.14 eV, and may move the onsets by as much. A solar cell's efficiency could be far from this one.", "Spin–orbit coupling may invert these bands, which would make this spectrum's edge false."]}, "run_times": {"this_property": ["HSE06 single point with band energies (5 atoms, 108 k-points, bands at 3 k-points): 14 s on 16 vCPUs (AMD EPYC).", "r²SCAN+rVV10 single point with independent-particle optics (5 atoms, 243 k-points, 80 bands, k·p interpolation between the k-points): 20 s on 4 vCPUs (AMD EPYC).", "r²SCAN+rVV10 single point with independent-particle optics (5 atoms, 243 k-points, 1 k-point for the optics, 34 empty bands): 9 s on 4 vCPUs (AMD EPYC).", "Together these used 5.7 vCPU-minutes."]}}